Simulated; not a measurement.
{"formula": "Pr3Cu3Sb4", "space_group": "I-43d", "property": "Bader charges", "method": {"name": "r²SCAN, with Bader's analysis of the density", "program": "our DFT code", "known_error": "In our tests on ten compounds of lanthanides with 4f in the core, our DFT code's charge on the lanthanide was 0.03 to 0.08 e higher than VASP's, and no other element's differed by more."}, "notes": ["A Bader charge is not an oxidation state: in a salt it's usually smaller, and in an alloy it also counts how the atoms share the space.", "Our own script averages the atoms' charges, and gives any maximum of the density on a bond between two like atoms of a non-metal or metalloid to those atoms.", "The values leave out spin–orbit coupling.", "The remaining notes are on the crystal's structure and ground state.", "Pr is calculated as trivalent, with its 4f electrons held in the core, so their moment and levels are left out. Its PAW file is pslibrary's, regenerated with an added f projector that was set by agreement with VASP.", "The ground state's values with spin–orbit coupling are our DFT code's without it, plus the changes that VASP finds in r²SCAN, since our DFT code can't add it with our PAW files that hold 4f electrons in the core."], "caution": "The crystal's structure or ground state is in some doubt; see the notes after the results.", "values": {"mean_charges_e": {"Pr": 1.56, "Cu": -0.38, "Sb": -0.88}, "mean_basin_volumes_Å3": {"Pr": 20.8, "Cu": 16.2, "Sb": 31.1}}, "structure": {"cell": {"a": 9.803}, "sites": [["Pr", "12a", 0.375, 0, 0.25], ["Cu", "12b", 0.875, 0, 0.25], ["Sb", "16c", 0.0783, 0.0783, 0.0783]], "relaxed_in": "r²SCAN", "starting_structure": "a calculated one from the Materials Project"}, "ground_state": {"method": "r²SCAN", "program": "our DFT code", "energy_above_hull_meV_per_atom": 4, "magnetic_order_without_4f_moments": "none"}, "notes_on_the_results": {"notes": ["The remaining notes are on the crystal's structure and ground state.", "The ground state's band edges weren't searched for again with spin–orbit coupling, so its gap with that may be too wide.", "Without spin–orbit coupling, a narrow gap in r²SCAN of a compound of Sb, Te, Hg or Tl can be too wide as well as too narrow."]}, "run_times": {"this_property": ["Our DFT code, r²SCAN single point with Bader charges (20 atoms, 5×5×5 k-mesh): 66 s on 4 vCPUs (AMD EPYC)."]}}